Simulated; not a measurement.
{"formula": "FeGe", "space_group": "P2_13", "property": "relaxed structure and ground state", "method": {"name": "LDA", "program": "dft", "in_general": "The crystal is relaxed with density functional theory in a plane-wave PAW code, using LDA, the local density approximation, with spin. DFT starts from a learned potential's guess (PET-MAD or PET-OMat) where that lies near the starting structure, and from the starting structure too where the guess goes far. A few collinear magnetic orders are tried wherever a moment survives, and the relaxation keeps the starting symmetry unless such an order lowers it. All this is at 0 K, for perfectly ordered crystals, without zero-point energy, spin–orbit coupling, a Hubbard U or long-range dispersion forces.", "caveats": ["Its PAW files were made for PBE, and in tests two programs' LDA formation energies typically differed by 0.01 eV per atom, and by 0.02 in oxides."]}, "values": {"volume_Å3_per_atom": 11.68, "density_g_per_cm3": 9.13, "formation_energy_eV_per_atom": -0.165, "band_gap_eV": 0.09, "least_direct_gap_eV": 0.12, "magnetic_order": "none"}, "structure": {"cell": {"a": 4.537}, "sites": [["Fe", "4a", 0.1156, 0.1156, 0.1156], ["Ge", "4a", 0.4114, 0.4114, 0.4114]], "relaxed_in": "LDA", "starting_structure": "a measured one from the Crystallography Open Database", "before_relaxation": {"space_group": "P2_13", "cell": {"a": 4.689}, "sites": [["Fe", "4a", 0.115, 0.115, 0.115], ["Ge", "4a", 0.408, 0.408, 0.408]]}}, "measured": ["Measured at an unlisted temperature: a = 4.689 Å (Lebech et al., Journal of Physics: Condensed Matter 1, 6105, 1989; COD 1524803). The relaxed volume is 9.4% smaller. In the measured cell, the relaxed fractional coordinates put every atom within 0.03 Å of its measured place."], "notes_on_the_results": {"notes": ["Relaxed FeGe: space group P2_13, 8 atoms in the primitive cell, 11.68 Å³ per atom, 9.13 g/cm³", "Neighbours: Fe has 7 Ge (1 at 2.32, 3 at 2.34 and 3 at 2.57 Å) and 6 Fe at 2.78 Å. Ge has 7 Fe (1 at 2.32, 3 at 2.34 and 3 at 2.57 Å) and 6 Ge at 2.82 Å.", "Formation energy: −0.165 eV per atom, from hcp Fe (space group P6_3/mmc; LDA puts this form 160 meV per atom lower than bcc Fe) and Ge (space group Fd-3m).", "Magnetism: no moments.", "This is the lowest state found from 14 collinear starts. On the structure relaxed from parallel spins, rougher runs with fewer k-points give the states these energies in meV per Fe: parallel (0.9 μB on Fe), 0; no moments, +5.1. With each relaxed and with the full k-points, this state lies 2.8 meV per Fe below parallel spins.", "Band gap (LDA): 0.09 eV, indirect, from a point near k = (0.25, 0.08, 0.08) to a point near k = (0.33, 0, 0.23). At their nearest, the two edges' k-points lie 0.26 Å⁻¹ apart. The least direct gap is 0.12 eV, at a point near k = (0.35, 0.17, 0.07). Here k is in the reciprocal axes of the conventional cell."]}, "run_times": {"this_calculation": ["LDA single point, 10 runs: from 6 s (8 atoms, 5×5×5 k-mesh, spin-polarised) to 70 s (8 atoms, 432 k-points, spin-polarised, light settings) on 4 vCPUs (AMD EPYC), summing to 4.4 min.", "LDA single point, 8 runs (16 atoms, spin-polarised, light settings): from 11 s (6×6×6 k-mesh) to 38 s (216 k-points) on 16 vCPUs, summing to 2.5 min.", "LDA relaxation, 2 runs (8 atoms, 432 k-points, 5 steps): 12 s and 40 s (spin-polarised) on 4 vCPUs (AMD EPYC).", "LDA single point with band energies, 3 runs (8 atoms, 250 k-points): from 6 s (bands at 19 k-points) to 11 s (bands at 100 k-points) on 4 vCPUs (AMD EPYC), summing to 24 s.", "Together these used 63 vCPU-minutes."]}}